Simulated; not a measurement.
{"formula": "NaTl2MnBr6", "space_group": "P-1", "property": "band gap", "method": {"name": "HSE06, without phonons or spin–orbit coupling, but for the values that name the coupling", "program": "dft", "known_error": "In our tests on 44 magnetic insulators of 3d metals, HSE06 missed the measured gap, mostly an edge of absorption, by 0.7 eV on average, and was usually too wide."}, "notes": ["The least direct gap is taken within one spin.", "HSE06's band edges were sought on its k-mesh, at points where the ground state's bands lie at or near their edges, and where its own levels pointed to a narrower gap. So a place that symmetry doesn't fix is usually taken from those bands, and is only rough.", "HSE06 can hold up moments and open a false gap in a compound that is really a metal, as many with one d electron or a mixed valence are.", "That is with the moments along c, and is only an estimate, since a magnet's band edges may be other states in the two methods.", "Coordinates of k are in the reciprocal axes of the conventional cell.", "The remaining notes are on the crystal's structure and ground state.", "r²SCAN+U+rVV10 can choose the wrong magnetic order, or give one to a crystal that really has none."], "structure": {"cell": {"a": 7.089, "b": 7.498, "c": 7.554, "alpha": 59.94, "beta": 63.05, "gamma": 63.8}, "sites": [["Na", "1a", 0, 0, 0], ["Tl", "2i", 0.2502, 0.2253, 0.2734], ["Mn", "1h", 0.5, 0.5, 0.5], ["Br", "2i", 0.1857, 0.3464, 0.6809], ["Br", "2i", 0.2596, 0.7897, 0.7026], ["Br", "2i", 0.3486, 0.761, 0.193]], "relaxed_in": "r²SCAN+U+rVV10 (U = 1.7 eV on Mn)", "starting_structure": "a calculated one from the Alexandria database"}, "values": {"band_gap_eV": 1.0, "gap_type": "indirect", "valence_top_at": "near k = (0.44, 0.2, 0.46)", "conduction_bottom_at": "near k = (0.5, 0.24, −0.19)", "least_direct_gap_eV": 1.06, "least_direct_gap_at": "near k = (0.5, 0.29, 0.52)", "band_gap_with_spin_orbit_eV": 0.99, "sizes_of_the_largest_moments_within_atomic_spheres_μB": {"Mn": 3.95}}, "ground_state": {"method": "r²SCAN+U+rVV10", "program": "dft", "energy_above_hull_meV_per_atom": 76, "band_gap_eV": 0.35, "band_gap_with_spin_orbit_eV": 0.33, "magnetic_order": "ferromagnetic"}, "notes_on_the_results": {"notes": ["Both edges belong to the majority spin.", "The gap with spin–orbit coupling is HSE06's, less the 0.01 eV that the coupling takes from the gap in r²SCAN+U+rVV10 on this structure.", "The coupling changes the ground state's gap by at most a third, and on average narrows its direct gaps by under a third of the least one, so the bands are taken not to be inverted by it."]}, "run_times": {"this_property": ["HSE06 single point with band energies, 2 runs (10 atoms, 3×3×3 k-mesh, bands at 13 k-points, spin-polarised): 37 to 52 s each on 16 vCPUs (Intel Xeon).", "PBEsol+U single point, 2 runs (10 atoms, 12 k-points, spin-polarised): 10 s each on 4 vCPUs (Intel Xeon).", "PBEsol+U search for the lowest filling of the orbitals (10 atoms, 12 k-points, spin-polarised, light settings): 11 s on 4 vCPUs (Intel Xeon).", "Together these used 26 vCPU-minutes."]}}